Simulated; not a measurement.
{"formula": "Mg3ZnO4", "space_group": "P-43m", "property": "point defect", "of": {"defect": "Cl on O's site"}, "method": {"name": "r²SCAN supercell at one k-point, searched from several starting structures in PBEsol, corrected for its size, and set against HSE06's band edges", "program": "VASP 6.6.1, with our DFT code for the band edges and the permittivity, and pydefect 0.10.1 for the correction"}, "notes": ["Charges from +1 to −1 were calculated, in a supercell of 72 atoms whose images lie 10.2 Å apart. There, at one mean-value k-point, away from Γ, VASP relaxed ten defect structures with PBEsol, and then, with r²SCAN, the best at each charge that the defect held. A relaxation stops, often at its first step in the second functional, once it is predicted to gain under 4 meV more in the first or 8 meV in the second, and that gain is counted. One that runs out of steps may have up to 50 meV left. The size correction (after Kumagai and Oba) uses a static permittivity of 6.3.", "The remaining notes are on the crystal's structure and ground state.", "The gap in r²SCAN is typically 20 to 30% too narrow, by our tests."], "caution": "Some of these results are doubtful; see the notes after them.", "structure": {"cell": {"a": 4.557}, "sites": [["Mg", "3c", 0, 0.5, 0.5], ["Zn", "1a", 0, 0, 0], ["O", "4e", 0.2518, 0.2518, 0.2518]], "relaxed_in": "r²SCAN", "starting_structure": "a calculated one from the Alexandria database"}, "values": {"host_band_gap_eV": 4.45, "stable_charges": [1, 0], "further_charges_may_be_stable": true, "transition_levels": [{"charges": "+1/0", "above_valence_band_eV": 4.33, "below_conduction_band_eV": 0.12, "kind": "shallow donor"}], "formation_energy_with_fermi_level_at_valence_band_top_eV": {"+1": -1.81, "0": 2.52}, "formation_energy_with_fermi_level_in_mid_gap_eV": 0.41, "growth_for_these_energies": {"favours_the_defect": "most", "chemical_potentials_from_elements_at_0_K_eV": {"Cl": -2.07, "O": -3.27}, "in_equilibrium_with": ["the phases into which the crystal would decompose, in its place", "elemental Zn", "solid ZnO from the Materials Project", "solid ZnCl₂ from the Materials Project"]}}, "ground_state": {"method": "r²SCAN", "program": "our DFT code", "energy_above_hull_meV_per_atom": 107, "magnetic_order": "none"}, "notes_on_the_results": {"notes": ["Aligned by the mean electrostatic potential, HSE06's valence-band top lies 0.87 eV below r²SCAN's, and its conduction-band bottom 0.23 eV above r²SCAN's, whose gap is 3.36 eV with the supercell's settings. Unless it is said below, a deep level stays put while those edges move, so its depth changes by that edge's shift.", "The level (+1/0) is shallow: no deeper state of its electron was found by a search that began in PBEsol, and a hydrogen-like model with a calculated band mass of 0.33 free-electron masses binds it by roughly 0.12 eV.", "At a charge of +1, it has 3 Mg at 2.37 Å and 1 Zn at 2.38 Å, where O had 3 Mg at 1.97 Å and 1 Zn at 1.99 Å.", "These energies put the crystal 107 meV per atom above its competing phases of other formulas, so it is taken as level with them, which narrows the chemical potentials' range or fixes them.", "At a charge of −1 the extra electrons spread widely from each of the search's usual starting structures that settled in PBEsol, whose conduction band lies too low. So four distorted starting structures were relaxed again at a k-point where that band lies 0.90 eV higher. None gave a settled structure with those electrons localised in the gap. A DX centre isn't ruled out.", "Cl₂ and O₂ are taken as no richer than at 1000 K and 1 bar, and all else is at 0 K. With the Fermi level less than 1.81 eV above the valence-band top its energy is below zero, so it would form until it had pushed the Fermi level back. No growth is in equilibrium with so unstable a crystal. Its own atoms' chemical potentials are on average 0.11 eV higher than those that are used, and one element's may be many times that, which would shift the formation energies, but not the levels. The supercell's shape and volume were held, and the strain around this Cl reaches its images, so the formation energies may be too high or too low.", "Only the nearest neighbours are listed, so longer bonds may be left out. HSE06 often makes so wide a gap too narrow, by a few tenths of an eV or, in the widest, by over 2 eV, so levels may lie further from one edge or both than is given, and one just inside the true gap may be missed. The edges' error also passes into the formation energies of charged states, and of those with a shallow or localised carrier.", "The remaining notes are on the crystal's structure and ground state.", "Another structure of this formula, one from the Materials Project in space group Pm-3m, lies 85 meV per atom below the crystal."], "on_the_method": {"known_error": "Twenty donors' levels were 0.15 eV from measured ones on average, but the seven deeper than 0.1 eV were 0.4 off and the worst 1.4; formation energies were 0.5 eV off for Schottky and Frenkel pairs, nearly all in halides, and a like calculation of neutral oxygen vacancies was 0.8 eV off."}}, "run_times": {"this_property": ["Our DFT code, r²SCAN single point (8 atoms, 5×5×5 k-mesh): 5 s on 4 vCPUs (AMD EPYC).", "Our DFT code, HSE06 single point with band energies (8 atoms, 54 k-points, bands at 1 k-point): 9 s on 16 vCPUs (AMD EPYC).", "Our DFT code, r²SCAN single point with band energies (8 atoms, 256 k-points, bands at 4 k-points): 7 s on 4 vCPUs (AMD EPYC).", "Our DFT code, r²SCAN DFPT Γ-point phonons, permittivity and Born charges with their ground state (8 atoms, 5×5×5 k-mesh, further k-points of its own for the field's response): 24 s on 4 vCPUs (AMD EPYC).", "pydefect, finite-size charge corrections, 9 runs: 2 to 3 s each on 4 vCPUs (AMD EPYC), summing to 23 s.", "Its runs, timed or not, include those on the perfect crystal, and any on an element, but not those behind its hull of competing phases."]}}